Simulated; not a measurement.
{"formula": "Tl2ZnFeF6", "space_group": "Immm", "property": "effective masses", "method": {"name": "r²SCAN+U without spin–orbit coupling or phonons, as the bare bands' conductivity masses, averaged over each edge's carriers at 300 K", "program": "The DFT code and BoltzTraP2 26.3.1"}, "notes": ["A carrier's mass is the harmonic mean over directions.", "The distance to the next band is the least at one k-point, among the states within 0.1 eV of the edge.", "The masses are averaged over magnetic domains.", "Spin–orbit coupling on its heavy atoms can change the masses markedly.", "The moments are held in their order, which a real crystal may have lost at 300 K. Another order, even of nearly the same energy, can halve or double a heavy mass.", "Values are capped at 50 mₑ. A heavier mass is only rough, and the interpolation's noise can make it far too light.", "These masses can depend strongly on the U, and with the same U two codes differed by a quarter in one of our tests. Real carriers in such a crystal may hop as small polarons, which are left out.", "The remaining notes are on the crystal's structure and ground state.", "In our tests on five chlorides and bromides, the gap in r²SCAN with a U was up to 1.5 eV too narrow. We have tested no fluoride, whose gap may be several eV too narrow.", "With spin–orbit coupling a gap in r²SCAN+U is usually too narrow, so it needn't be nearer the real one than the gap without.", "r²SCAN+U can choose the wrong magnetic order, or give one to a crystal that really has none."], "caution": "Some of these results are doubtful; see the notes after them.", "structure": {"cell": {"a": 5.802, "b": 5.902, "c": 8.362}, "sites": [["Tl", "4i", 0, 0, 0.2519], ["Zn", "2b", 0, 0.5, 0.5], ["Fe", "2d", 0.5, 0, 0.5], ["F", "4j", 0.5, 0, 0.2436], ["F", "8n", 0.2476, 0.2457, 0]], "relaxed_in": "r²SCAN+U (U = 2.5 eV on Fe)", "starting_structure": "a calculated one from the Alexandria database"}, "values": {"electron_mass_mₑ": 0.53, "electron_masses_by_direction_mₑ": {"along a": 0.51, "along b": 0.54, "along c": 0.54}, "electron_density_of_states_mass_mₑ": 0.56, "effective_density_of_conduction_states_at_300_K_per_cm3": 1e+19, "distance_to_the_next_conduction_band_of_its_spin_eV": 0.2, "hole_mass_mₑ": "over 50", "hole_masses_by_direction_mₑ": {"along c": "over 50", "along b": "over 50", "along a": "over 50"}, "hole_density_of_states_mass_mₑ": 22, "effective_density_of_valence_states_at_300_K_per_cm3": 2.6e+21, "distance_to_the_next_valence_band_of_its_spin_eV": 1.42}, "ground_state": {"method": "r²SCAN+U", "program": "dft", "energy_above_hull_meV_per_atom": 0, "magnetic_order": "antiferromagnetic"}, "notes_on_the_results": {"notes": ["Holes: 70 mₑ along c, 160 along b and 170 along a, with a harmonic mean of 110. Their density-of-states mass, with all bands and valleys, is 22.0 mₑ. At the edge's own wavevector, the next band of its spin lies 1.65 eV lower. Among the states within 0.1 eV of the edge, that vertical distance falls to about 1.42 eV.", "The magnetic cell is twice as large as the crystal's primitive cell. That folds the bands, so the next band can be the same one, brought from another wavevector."], "on_the_method": {"known_error": "We have no test on magnets or on bands as narrow as its holes', whose masses depend strongly on the functional and the U, and whose real carriers often hop as small polarons."}}, "run_times": {"this_property": ["r²SCAN+U single point with band energies, 7 runs (20 atoms, 192 k-points, spin-polarised): from 21 s (bands at 57 k-points) to 1.7 min (bands at 320 k-points) on 16 vCPUs (Intel Xeon), summing to 6.1 min.", "BoltzTraP2, band interpolation and Boltzmann transport (20 atoms, 6 bands, 542 irreducible k-points): 19 s on 4 vCPUs (Intel Xeon).", "Together these used 99 vCPU-minutes."]}}